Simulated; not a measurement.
{"formula": "Ir3Si5", "space_group": "P2_1/c", "property": "point defect", "of": {"defect": "P on Si's site", "site": ["Si", "4e", 0.4473, 0.2197, 0.3066]}, "method": {"name": "HSE06 supercell at one k-point, with the atoms held where r²SCAN left them after a search in PBEsol, and corrected for its size", "program": "VASP 6.6.1, with our DFT code for the band gap and the permittivities, and pydefect 0.10.1 for the correction", "known_error": "Twenty donors' levels were 0.13 eV from measured ones on average, but the eight deeper than 0.1 eV were 0.3 off and the worst 1.2."}, "notes": ["This method has missed carriers that trap themselves on low-spin Co in its oxides, so it may miss one on Ir here, and a level near a band edge may in truth be deeper.", "Only the nearest neighbours are listed, so longer bonds may be left out.", "The remaining notes are on the crystal's structure and ground state.", "In an intermetallic compound, boride, carbide or silicide of a transition metal, the gap in r²SCAN can be too wide as well as too narrow."], "caution": "Some of these results are doubtful; see the notes after them.", "structure": {"cell": {"a": 6.427, "b": 14.223, "c": 11.563, "beta": 116.51}, "sites": [["Ir", "4e", 0.0491, 0.2475, 0.2557], ["Ir", "4e", 0.0801, 0.5432, 0.2725], ["Ir", "4e", 0.2332, 0.6642, 0.9941], ["Ir", "4e", 0.236, 0.6662, 0.6329], ["Ir", "4e", 0.4283, 0.0983, 0.1111], ["Ir", "4e", 0.4324, 0.0933, 0.6033], ["Si", "4e", 0.0482, 0.1495, 0.0912], ["Si", "4e", 0.0732, 0.1573, 0.4316], ["Si", "4e", 0.1339, 0.1094, 0.6716], ["Si", "4e", 0.1387, 0.1133, 0.8912], ["Si", "4e", 0.2569, 0.5105, 0.924], ["Si", "4e", 0.2587, 0.5123, 0.7052], ["Si", "4e", 0.328, 0.5566, 0.165], ["Si", "4e", 0.3507, 0.5627, 0.5086], ["Si", "4e", 0.3827, 0.7482, 0.8562], ["Si", "4e", 0.4473, 0.2197, 0.3066]], "relaxed_in": "r²SCAN", "starting_structure": "a calculated one from the Materials Project"}, "values": {"host_band_gap_eV": 1.5, "stable_charges": null, "transition_levels": null}, "ground_state": {"method": "r²SCAN", "program": "our DFT code", "energy_above_hull_meV_per_atom": 0, "magnetic_order": "none"}, "notes_on_the_results": {"notes": ["Charges from +1 to −1 were calculated, in a supercell of 128 atoms whose images lie 11.6 Å apart. There, at one mean-value k-point, away from Γ, VASP relaxed twelve defect structures with PBEsol, and then, with r²SCAN, the best at each charge that the defect held. A relaxation stops, often at its first step in the second functional, once it is predicted to gain under 4 meV more in the first or 8 meV in the second, and that gain is counted. One that runs out of steps may have up to 50 meV left. The size correction (after Kumagai and Oba) uses a static permittivity of 29 to 33 by axis. Of three sites it is on the one that is lowest at a charge of +1, by 0.26 and 0.39 eV in PBEsol. Its other charges were started only there, and on another site its levels may differ. Of the ten sites that Si has, only three were calculated.", "VASP then ran HSE06 on two of the defect's structures and on the perfect cell, with the atoms held. Those are the states that were stable in r²SCAN or might become so, and the hybrid hasn't tested any other charge. The valence-band top is the perfect cell's highest level, moved by r²SCAN's step from its k-point to the true top, and the gap of 1.5 eV is HSE06's by our DFT code. These values leave out spin–orbit coupling, which narrows the ground state's gap by 0.06 eV.", "A charge of −1 isn't counted, since its last carriers may belong to the host, and stay near the defect only in so small a cell. But it may be a real state of the defect.", "As the Fermi level rises through the gap, the defect's charge seems to go from +1 to −1. (+1/−1) isn't settled: at a charge of 0, the search for a trapped electron found only one that is spread over many atoms, whose depth this method can't give. Whatever that state's energy, the charges +1 and −1 cross 1.13 eV above the valence-band top and 0.37 eV below the conduction-band bottom, so the donor level is at least that deep. The charge of −1 may not be stable at all, since the state at a charge of 0 may lie lower.", "Counting from the valence-band top, the study from r²SCAN's energies, in the same gap, has (+1/−1) unsettled at 1.26 eV. Not all of that study's levels are settled.", "At a charge of +1, it has 4 Ir at 2.38 to 2.72 Å and 3 Si at 2.59 to 2.90 Å, where Si had 4 Ir at 2.39 to 2.80 Å and 3 Si at 2.60 to 2.84 Å. At a charge of −1, it has 3 Ir at 2.35 to 2.42 Å and 3 Si at 2.50 to 2.99 Å, where Si had 4 Ir at 2.39 to 2.80 Å and 3 Si at 2.60 to 2.84 Å."]}, "run_times": {"this_property": ["Our DFT code, r²SCAN single point (64 atoms, 12 k-points): 14 s on 16 vCPUs (AMD EPYC).", "Our DFT code, HSE06 single point with band energies (64 atoms, 6 k-points, bands at 3 k-points): 5.0 min on 32 vCPUs (AMD EPYC).", "Our DFT code, r²SCAN single point with band energies (64 atoms, 24 k-points, bands at 4 k-points): 25 s on 16 vCPUs (AMD EPYC).", "Our DFT code, r²SCAN DFPT Γ-point phonons, permittivity and Born charges with their ground state (64 atoms, 36 k-points, further k-points of its own for the field's response): 37 min on 16 vCPUs (AMD EPYC).", "pydefect, finite-size charge corrections, 13 runs: 2 to 3 s each on 4 vCPUs, summing to 29 s.", "Its runs, timed or not, include those on the perfect crystal, and the semilocal search for the defect's structures."]}}